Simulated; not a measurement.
{"material": "amorphous Si₅₃Al₄₇ oxynitride with 7% N", "nominal_atomic_percent": {"Al": 17.37, "N": 4.41, "O": 58.62, "Si": 19.59}, "how_its_cells_were_made": "The learned potential PET-MAD-S 1.6 cooled 6 melts of about 101 atoms (starting temperature 3800 to 4300 K) at 84 to 95 K/ps, with its pressure corrected to DFT's, to 45% of their starting temperature, and then to 300 K in a few ps. VASP, in r²SCAN+rVV10 without spin, then relaxed each glass's atoms and volume at 0 K. Springs kept the hot anions from pairing. So fast a quench leaves more disorder than a real glass has, and the composition may really crystallise or unmix.", "cell": "Number 1 of 6. One cell's values scatter about the glass's.", "atoms_in_the_cell": {"Al": 18, "N": 4, "O": 61, "Si": 20}, "structure": {"method": "A learned potential's quench, last relaxed in r²SCAN+rVV10 by our DFT code.", "cubic_cell_side_angstrom": 10.963, "positions_angstrom": {"Al": [[1.37, 9.21, 5.43], [7.79, 9.65, 0.91], [4.59, 3.12, 10.82], [8.3, 2.23, 4.98], [9.96, 8.42, 10.06], [2.83, 0.31, 0.25], [1.44, 4.7, 3.2], [7.04, 7.69, 9.33], [4.69, 9.16, 1.41], [10.74, 3.55, 5.64], [5.8, 0.97, 0.74], [6.42, 2.0, 8.77], [4.09, 10.06, 4.61], [5.04, 10.18, 9.41], [5.95, 4.22, 2.0], [7.05, 4.79, 9.19], [2.17, 10.25, 8.33], [1.78, 1.03, 5.85]], "N": [[5.47, 1.9, 7.18], [6.02, 8.95, 8.48], [10.46, 0.88, 2.65], [1.85, 0.67, 9.63]], "O": [[3.14, 8.79, 5.48], [0.86, 4.23, 6.78], [6.12, 10.2, 1.13], [3.38, 6.86, 7.37], [3.91, 10.75, 8.06], [9.41, 10.86, 6.8], [9.61, 9.35, 4.64], [0.17, 5.08, 4.52], [9.61, 3.06, 4.12], [1.38, 6.01, 8.77], [10.63, 10.01, 10.02], [1.39, 10.53, 4.21], [4.26, 9.69, 2.99], [2.81, 4.07, 3.99], [6.01, 2.59, 1.36], [6.03, 3.37, 9.79], [1.28, 6.13, 2.19], [10.95, 9.23, 2.43], [3.47, 2.97, 9.5], [9.98, 5.11, 1.36], [10.0, 7.79, 8.44], [9.49, 6.45, 6.08], [4.04, 1.49, 0.61], [8.28, 8.84, 2.34], [9.99, 7.07, 3.33], [5.45, 7.74, 6.03], [7.81, 6.47, 8.28], [5.34, 10.28, 6.02], [3.52, 6.63, 10.02], [1.86, 10.84, 1.58], [10.65, 1.51, 0.07], [2.32, 1.88, 7.3], [10.0, 5.11, 8.29], [0.78, 3.26, 2.49], [4.67, 4.79, 0.69], [8.42, 0.3, 0.82], [6.86, 3.1, 5.12], [8.0, 0.53, 4.74], [3.93, 9.87, 10.82], [0.99, 3.4, 9.2], [9.41, 2.51, 6.46], [3.64, 6.34, 4.76], [5.9, 0.68, 9.9], [0.73, 7.64, 5.29], [1.38, 10.42, 6.74], [4.64, 4.23, 5.96], [8.14, 8.57, 10.47], [5.29, 4.75, 3.46], [2.15, 8.61, 8.83], [6.84, 4.11, 7.56], [0.73, 2.11, 4.91], [6.11, 6.26, 9.99], [10.57, 7.5, 0.46], [7.43, 5.0, 1.72], [8.89, 2.81, 1.43], [3.52, 0.65, 5.4], [7.61, 9.13, 6.17], [8.04, 1.48, 8.49], [8.39, 4.48, 10.28], [4.99, 7.5, 1.06], [10.65, 1.25, 8.45]], "Si": [[10.9, 2.31, 3.41], [9.36, 6.5, 7.75], [10.79, 6.44, 1.61], [10.59, 6.56, 4.89], [8.63, 4.34, 0.89], [2.18, 2.32, 8.86], [2.59, 7.06, 8.77], [4.77, 6.31, 0.01], [0.12, 0.56, 9.84], [6.14, 8.98, 6.8], [0.74, 10.64, 2.68], [8.6, 10.25, 5.56], [5.96, 3.39, 6.42], [3.89, 7.35, 5.94], [9.54, 1.36, 1.22], [4.12, 4.78, 4.52], [0.6, 4.68, 8.29], [9.31, 1.31, 7.6], [4.52, 0.65, 6.75], [9.61, 8.71, 3.16]]}}, "density": {"method": "The volume that VASP's r²SCAN+rVV10 gave after the learned potential's quench.", "known_error": "It was 4% from the measured density (root mean square) in 45 oxide glasses and dense films.", "g_per_cm3": 2.62}, "thermal_conductivity": {"method": "Calculated by the harmonic theory of Allen and Feldman, in r²SCAN+rVV10 without spin, by our plane-wave PAW DFT code. That relaxed the cell's atoms again at its volume, to 0.003 eV/Å, and found its force constants by perturbation theory, at 500 eV and Γ. They were interpolated to 4×4×4 wavevectors, with the long-ranged forces of the Born charges. A mode's diffusivity sums its couplings to the others by the heat flux, and we gave that sum's delta function a Gaussian's standard deviation of 1.5 meV, which is four spacings of the lower half of the modes. The modes have Bose–Einstein statistics, and the structure is frozen at every temperature. Anharmonicity, the long free paths of sound waves, any electrons' heat and a film's interfaces are left out.", "known_error": "It usually reads low, and it failed its check on films. For about 55 bulk oxide glasses at room temperature, it gave a median 0.8 of the measured value, and 0.65 to 1.1 for eight in ten. About a quarter of those were measured as diffusivities, which we multiplied by our own heat capacities. For 19 oxide and nitride films the median was 0.8 too, but that range was 0.5 to 1.6, and it predicted the changes between one laboratory's films no better than assuming none. In–Zn and In–Ga–Zn oxides read 0.45 to 0.75, and no oxide of Hf or Zr could be checked. Other temperatures are nearly unchecked, and the cold values can be much lower still, as Si₃N₄'s was at 100 K.", "at_300_k_w_per_m_k": 1.06, "along_x_y_and_z_at_300_k_w_per_m_k": [0.991, 1.13, 1.06], "by_temperature_w_per_m_k": {"100 K": 0.474, "150 K": 0.695, "200 K": 0.855, "250 K": 0.973, "300 K": 1.06, "400 K": 1.18, "500 K": 1.25, "600 K": 1.3}}, "dielectric_response": {"method": "Perturbation theory in r²SCAN+rVV10 by our DFT code, on a shifted 2×2×2 mesh, with the ions' part from the harmonic modes at Γ. One soft mode can dominate that part in a cell.", "known_error": "These weren't themselves checked against measurements. In 356 oxide cells both constants were a median 2% above those of a method in VASP, whose static constant erred by about 25% against measured oxides. That one was 1.6 to 1.8 times too high for five of nine films with much La or Zr, and only 0.4 to 0.6 of the four highest measured constants, those of Nb₂O₅, SrTa₂O₆, LaLuO₃ and a bismuth borate.", "electronic_dielectric_constant": 2.5, "static_dielectric_constant": 5.92, "mean_born_charges_e": {"Al": 2.71, "N": -2.02, "O": -1.71, "Si": 3.18}}, "run_times": ["r²SCAN+rVV10 relaxation, perturbation theory with a field and Allen–Feldman sums in our DFT code (103 atoms): 393 s on 16 vCPUs (AMD EPYC)."]}